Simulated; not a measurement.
{"formula": "Ba2GaAlTe5", "space_group": "Cmc2_1", "property": "relaxed structure and formation energy", "method": {"name": "r²SCAN+rVV10", "program": "dft"}, "notes": ["A learned potential took the relaxation's first steps, and DFT finished it. No distortion of lower symmetry was looked for, except any that an order of spins or orbitals brings, so the crystal may be unstable against one.", "The values with spin–orbit coupling rest on a further run, with no atom moved. All the others leave it out.", "The hull is built from a list of measured and predicted phases of these elements, in the same method. Most of those were relaxed by a learned potential and then loosely by DFT, which in a few left the potential's cell as it was.", "A label such as Ba1 counts that element's sites, in the structure's order.", "Our list of phases has no other structure of this formula, so none was compared.", "Without spin–orbit coupling, a narrow gap in r²SCAN+rVV10 of a compound of Sb, Te, Hg or Tl can be too wide as well as too narrow.", "With spin–orbit coupling a gap in r²SCAN+rVV10 is usually too narrow, so it needn't be nearer the real one than the gap without."], "values": {"formation_energy_eV_per_atom": -1.169, "energy_above_hull_meV_per_atom": 76, "cohesive_energy_eV_per_atom": 3.81, "band_gap_eV": 0.83, "gap_is_direct": false, "least_direct_gap_eV": 0.91, "density_g_per_cm3": 5.49, "volume_Å3_per_atom": 33.89, "magnetic_order": "none", "formation_energy_with_spin_orbit_eV_per_atom": -1.162, "band_gap_with_spin_orbit_eV": 0.65, "least_direct_gap_with_spin_orbit_eV": 0.72, "dimensions_of_bonding": 3, "is_polar": true, "nearest_neighbours_Å": {"Ga–Te": 2.59, "Al–Te": 2.61, "Ba–Te": 3.44}, "neighbours": {"Ba1": "8 Te at 3.44 to 3.79 Å", "Ba2": "8 Te (7 at 3.44 to 3.69 and 1 at 4.19 Å) [1 more Te at 4.94 Å]", "Ga": "4 Te (1 at 2.59, 2 at 2.65 and 1 at 2.70 Å) [GaTe₄ tetrahedron, angles 101 to 114°]", "Al": "5 Te (1 at 2.61, 2 at 2.82 and 2 at 2.93 Å) [AlTe₅ square pyramid]", "Te1": "2 Ga at 2.65 Å (107° apart) and 2 Ba at 3.69 and 3.75 Å", "Te2": "2 Al at 2.82 Å (98° apart) and 3 Ba (2 at 3.49 and 1 at 3.50 Å)", "Te3": "1 Ga at 2.70 Å, 2 Al at 2.93 Å and 3 Ba (2 at 3.79 and 1 at 4.19 Å)", "Te4": "1 Al at 2.61 Å and 4 Ba (2 at 3.45 and 2 at 3.46 Å)", "Te5": "1 Ga at 2.59 Å and 4 Ba at 3.44 Å"}, "lowest_mixture_of_other_formulas": [{"formula": "BaAl2Te4", "space_group": "P4/nbm", "share_of_atoms": 0.389, "formation_energy_eV_per_atom": -1.061, "structure_is_from": "the Materials Project"}, {"formula": "BaGa2Te4", "space_group": "P4/nbm", "share_of_atoms": 0.389, "formation_energy_eV_per_atom": -0.932, "structure_is_by_analogy": true}, {"formula": "BaTe", "space_group": "Fm-3m", "share_of_atoms": 0.222, "formation_energy_eV_per_atom": -2.114, "structure_is_from": "the Materials Project"}], "energy_above_that_mixture_meV_per_atom": 76}, "structure": {"cell": {"a": 4.262, "b": 20.997, "c": 13.635}, "sites": [["Ba", "4a", 0, 0.1175, 0], ["Ba", "4a", 0, 0.1227, 0.389], ["Ga", "4a", 0, 0.4354, 0.2368], ["Al", "4a", 0, 0.2284, 0.6645], ["Te", "4a", 0, 0.0405, 0.628], ["Te", "4a", 0, 0.2831, 0.0305], ["Te", "4a", 0, 0.3129, 0.2971], ["Te", "4a", 0, 0.3511, 0.6939], ["Te", "4a", 0, 0.4947, 0.4033]], "relaxed_in": "r²SCAN+rVV10", "before_relaxation": {"source": "a calculated one from the Alexandria database", "space_group": "Cmc2_1", "cell": {"a": 4.306, "b": 21.454, "c": 13.761}, "sites": [["Ba", "4a", 0, 0.1177, 0], ["Ba", "4a", 0, 0.121, 0.388], ["Ga", "4a", 0, 0.4358, 0.2335], ["Al", "4a", 0, 0.2271, 0.6618], ["Te", "4a", 0, 0.0392, 0.6239], ["Te", "4a", 0, 0.2823, 0.027], ["Te", "4a", 0, 0.3148, 0.2927], ["Te", "4a", 0, 0.3482, 0.6934], ["Te", "4a", 0, 0.4937, 0.4019]]}}, "notes_on_the_results": {"notes": ["Through its 8 Te, Ba1 shares faces with 3 Ba, edges with 3 Ba, 2 Ga and 3 Al, and corners with 4 Ba, 2 Ga and 2 Al. Through its 8 Te, Ba2 shares faces with 3 Ba, edges with 3 Ba and 3 Al, and corners with 4 Ba, 5 Ga and 2 Al. Through its 4 Te, Ga shares edges with 2 Ba, and corners with 7 Ba, 2 Ga (Ga–Te–Ga 107°) and 2 Al. Through its 5 Te, Al shares edges with 6 Ba and 2 Al, and corners with 4 Ba and 2 Ga.", "The formation energy is relative to bcc Ba, α-Ga, fcc Al and trigonal Te.", "No moments survive from a start with parallel spins.", "The band gap is indirect, from Γ to the zone-boundary point k = (0, 1, 0). At their nearest, the two edges' k-points lie 0.30 Å⁻¹ apart. The least direct gap lies at Γ. Here k is in the reciprocal axes of the conventional cell."], "on_the_method": {"known_error": "On compounds with a large volume per atom in our tests, it missed measured formation enthalpies by 0.06 eV per atom and volumes by 1.7% on average. Its competing phases and elements may have used any of our builds. Put on one zero, their energies agreed within 0.13 meV per atom in nine of ten, but about one magnetic run in fifty ended in another state."}}, "run_times": {"relaxation_and_ground_state": ["The learned potential PET-MAD, first guess at the structure, which DFT may not use (18 atoms): 16 s on 4 vCPUs (Intel Xeon).", "r²SCAN+rVV10 single point, 2 runs (18 atoms, 20 k-points): 31 s and 96 s (spin-polarised) on 4 vCPUs (Intel Xeon).", "r²SCAN+rVV10 single point (18 atoms, 81 k-points): 28 s on 16 vCPUs (Intel Xeon).", "r²SCAN+rVV10 relaxation (18 atoms, 40 k-points, 6 steps): 26 s on 16 vCPUs (Intel Xeon).", "r²SCAN+rVV10 single point with band energies, 3 runs (18 atoms, 81 k-points): from 27 s (bands at 7 k-points) to 56 s (bands at 67 k-points) on 16 vCPUs (Intel Xeon), summing to 1.9 min.", "r²SCAN+rVV10+SOC single point with band energies, 2 runs (18 atoms, 20 k-points): 51 s (bands at 7 k-points) and 72 s (with a search for the band edges over many further k-points) on 16 vCPUs (Intel Xeon).", "Together these used 87 vCPU-minutes."]}}